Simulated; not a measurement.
{"material": "amorphous In₉₄Zn₆ oxide", "nominal_atomic_percent": {"In": 38.06, "O": 59.51, "Zn": 2.43}, "how_its_cells_were_made": "The learned potential PET-MAD-S 1.6 cooled 6 melts of about 100 atoms (starting temperature 3300 to 3600 K) at 75 to 240 K/ps, with its pressure corrected to DFT's, to 45% of their starting temperature, and then to 300 K in a few ps. VASP, in r²SCAN+rVV10 without spin, then relaxed each glass's atoms and volume at 0 K. Springs kept the hot anions from pairing. So fast a quench leaves more disorder than a real glass has, and the composition may really crystallise or unmix.", "cell": "Number 2 of 6. One cell's values scatter about the glass's.", "atoms_in_the_cell": {"In": 38, "O": 60, "Zn": 3}, "structure": {"method": "A learned potential's quench, last relaxed in r²SCAN+rVV10 by our DFT code.", "cubic_cell_side_angstrom": 11.033, "positions_angstrom": {"In": [[0.98, 2.29, 10.82], [2.22, 6.06, 3.56], [7.01, 5.15, 1.12], [5.61, 6.52, 3.92], [10.13, 6.4, 4.1], [8.24, 9.23, 4.32], [7.02, 0.48, 8.99], [6.24, 3.97, 8.93], [0.71, 0.97, 7.56], [8.21, 3.98, 3.89], [9.64, 10.92, 10.75], [3.36, 0.42, 1.3], [9.66, 5.49, 10.16], [4.45, 3.19, 3.13], [3.74, 3.85, 10.87], [6.06, 0.56, 4.09], [2.98, 0.63, 5.44], [2.5, 3.97, 7.24], [6.53, 2.0, 0.72], [1.28, 8.56, 0.54], [5.69, 9.45, 6.47], [9.17, 7.6, 1.42], [10.33, 8.82, 8.31], [9.21, 2.71, 8.78], [4.89, 6.59, 8.12], [4.08, 7.02, 0.54], [9.08, 1.14, 5.4], [0.06, 9.24, 5.15], [3.15, 9.09, 3.42], [7.54, 8.22, 9.68], [5.98, 3.24, 6.08], [2.42, 7.64, 6.36], [10.71, 5.72, 7.08], [7.84, 6.76, 6.62], [3.96, 9.55, 9.35], [6.28, 9.57, 1.16], [3.86, 1.48, 8.73], [0.99, 3.2, 4.4]], "O": [[2.45, 7.55, 2.09], [1.02, 4.76, 5.9], [7.88, 3.21, 1.85], [4.59, 10.25, 4.83], [4.01, 8.47, 7.48], [10.86, 1.32, 9.42], [10.98, 9.42, 10.24], [3.13, 0.18, 10.27], [8.38, 5.85, 2.78], [5.23, 2.51, 10.08], [8.31, 9.26, 0.5], [2.65, 2.39, 1.04], [0.4, 5.09, 3.06], [8.51, 9.97, 8.92], [6.69, 7.84, 5.08], [8.02, 6.61, 0.01], [0.92, 7.29, 4.77], [5.55, 8.42, 10.44], [5.13, 1.37, 2.29], [9.07, 5.3, 5.6], [7.17, 10.27, 2.9], [6.12, 0.14, 10.92], [9.85, 8.29, 3.18], [3.25, 5.87, 7.17], [10.65, 1.09, 1.18], [10.49, 4.39, 8.63], [2.81, 8.06, 10.27], [3.75, 7.25, 4.52], [5.33, 3.93, 1.33], [2.09, 9.63, 5.16], [6.41, 5.21, 7.17], [1.68, 10.16, 1.94], [2.69, 0.2, 7.55], [4.66, 1.98, 4.95], [10.87, 6.81, 0.45], [10.79, 10.28, 6.94], [5.0, 5.51, 9.92], [7.37, 10.66, 5.69], [4.33, 9.64, 1.81], [6.56, 7.94, 7.82], [10.71, 3.88, 0.39], [7.22, 2.35, 7.84], [6.03, 4.5, 4.24], [0.71, 7.46, 7.58], [4.49, 3.19, 7.55], [1.85, 1.31, 3.72], [8.32, 1.49, 10.36], [9.37, 8.07, 5.79], [10.01, 10.77, 4.17], [10.0, 2.05, 6.93], [2.91, 4.18, 3.95], [10.0, 2.74, 3.82], [7.4, 2.24, 4.79], [1.78, 2.26, 6.23], [2.74, 5.35, 0.78], [2.37, 3.09, 9.28], [9.13, 6.98, 8.5], [5.73, 6.82, 1.87], [5.31, 10.83, 8.11], [7.95, 4.18, 10.08]], "Zn": [[9.78, 2.75, 1.75], [0.39, 0.35, 2.83], [0.87, 5.24, 1.14]]}}, "density": {"method": "The volume that VASP's r²SCAN+rVV10 gave after the learned potential's quench.", "known_error": "It was 4% from the measured density (root mean square) in 45 oxide glasses and dense films.", "g_per_cm3": 6.82}, "thermal_conductivity": {"method": "Calculated by the harmonic theory of Allen and Feldman, in r²SCAN+rVV10 without spin, by our plane-wave PAW DFT code. That relaxed the cell's atoms again at its volume, to 0.003 eV/Å, and found its force constants by perturbation theory, at 500 eV and Γ. They were interpolated to 4×4×4 wavevectors, with the long-ranged forces of the Born charges. A mode's diffusivity sums its couplings to the others by the heat flux, and we gave that sum's delta function a Gaussian's standard deviation of 0.98 meV, which is four spacings of the lower half of the modes. The modes have Bose–Einstein statistics, and the structure is frozen at every temperature. Anharmonicity, the long free paths of sound waves, any electrons' heat and a film's interfaces are left out.", "known_error": "It usually reads low, and it failed its check on films. For about 55 bulk oxide glasses at room temperature, it gave a median 0.8 of the measured value, and 0.65 to 1.1 for eight in ten. About a quarter of those were measured as diffusivities, which we multiplied by our own heat capacities. For 19 oxide and nitride films the median was 0.8 too, but that range was 0.5 to 1.6, and it predicted the changes between one laboratory's films no better than assuming none. In–Zn and In–Ga–Zn oxides read 0.45 to 0.75, and no oxide of Hf or Zr could be checked. Other temperatures are nearly unchecked, and the cold values can be much lower still, as Si₃N₄'s was at 100 K.", "at_300_k_w_per_m_k": 0.83, "along_x_y_and_z_at_300_k_w_per_m_k": [0.832, 0.868, 0.792], "by_temperature_w_per_m_k": {"100 K": 0.472, "150 K": 0.618, "200 K": 0.718, "250 K": 0.785, "300 K": 0.83, "400 K": 0.884, "500 K": 0.912, "600 K": 0.929}}, "dielectric_response": {"method": "Perturbation theory in r²SCAN+rVV10 by our DFT code, on a shifted 2×2×2 mesh, with the ions' part from the harmonic modes at Γ. One soft mode can dominate that part in a cell.", "known_error": "These weren't themselves checked against measurements. In 356 oxide cells both constants were a median 2% above those of a method in VASP, whose static constant erred by about 25% against measured oxides. That one was 1.6 to 1.8 times too high for five of nine films with much La or Zr, and only 0.4 to 0.6 of the four highest measured constants, those of Nb₂O₅, SrTa₂O₆, LaLuO₃ and a bismuth borate.", "electronic_dielectric_constant": 4.58, "static_dielectric_constant": 17.7, "mean_born_charges_e": {"In": 3.25, "O": -2.17, "Zn": 2.16}}, "notes_on_the_results": {"remarks": ["5 of the 6 melts showed Bragg peaks at first, and ended amorphous only when cooled again, faster."]}, "run_times": ["r²SCAN+rVV10 relaxation, perturbation theory with a field and Allen–Feldman sums in our DFT code (101 atoms): 678 s on 16 vCPUs (AMD EPYC)."]}